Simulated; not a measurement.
{"formula": "MgMnIr4Ga2", "space_group": "P4/mmm", "property": "electric field gradients and quadrupole couplings", "method": {"name": "r²SCAN", "program": "our DFT code", "known_error": "In our tests on 74 crystals, none a known magnet or with a U, 83 quadrupole couplings lay typically 10% from the measured ones, but small ones can be far off, and in four salts with nearly degenerate d orbitals Fe's Mössbauer splittings were mostly 1.6 to 3 times too large."}, "notes": ["The gradients are for atoms at rest. Vzz is the tensor's principal value of largest size. A coupling is the size of eQVzz/h, for the isotope's tabulated quadrupole moment Q (Stone, IAEA, INDC(NDS)-0833, 2021). A site's number counts its element's sites in the structure's order. The gradients are calculated with harder PAW data than usual, which can change the gradients at elements other than Ir by about a tenth.", "Spin–orbit coupling is left out, which can move the gradients at and beside Ir. In our tests it moved some heavy elements' by next to nothing, and Bi's in Bi₂Se₃ by over half.", "The gradient at Ir is less sure than the known error says. In our repeats of gradients over 0.3 × 10²¹ V/m² that passed our other checks, our DFT code's and VASP's sizes differed by over a quarter at 17 of 48 sites of Ni and 12 of 44 of Ir, against 4% of all others.", "The gradients are those of the magnetic state, whose order, uneven filling of the orbitals or slight distortion can give a site a gradient or an asymmetry that the structure's symmetry forbids. Where it makes a site's atoms differ, the largest is given. An NQR line leaves out the hyperfine field of that order, which would split it.", "The remaining notes are on the crystal's structure and ground state.", "r²SCAN can give a metal moments that are too large, or that the real one lacks, and can choose the wrong order."], "caution": "Some of these results are doubtful; see the notes after them.", "structure": {"cell": {"a": 4.285, "c": 6.06}, "sites": [["Mg", "1a", 0, 0, 0], ["Mn", "1d", 0.5, 0.5, 0.5], ["Ir", "4i", 0, 0.5, 0.255], ["Ga", "1b", 0, 0, 0.5], ["Ga", "1c", 0.5, 0.5, 0]], "relaxed_in": "r²SCAN", "starting_structure": "a calculated one from the Open Quantum Materials Database"}, "values": {"sites": {"Mg": {"Vzz_1e21_V_per_m2": -0.07, "asymmetry": 0.23, "isotope": "25Mg", "quadrupole_coupling_size_MHz": 0.329, "highest_NQR_line_MHz": 0.098}, "Mn": {"Vzz_1e21_V_per_m2": -0.23, "asymmetry": 0.23, "isotope": "55Mn", "quadrupole_coupling_size_MHz": 1.87, "highest_NQR_line_MHz": 0.555}, "Ga1": {"Vzz_1e21_V_per_m2": 0.21, "asymmetry": 0.87, "isotope": "69Ga", "quadrupole_coupling_size_MHz": 0.867, "highest_NQR_line_MHz": 0.485}, "Ga2": {"Vzz_1e21_V_per_m2": -0.32, "asymmetry": 0.44, "isotope": "69Ga", "quadrupole_coupling_size_MHz": 1.32, "highest_NQR_line_MHz": 0.68}}}, "ground_state": {"method": "r²SCAN", "program": "our DFT code", "energy_above_hull_meV_per_atom": 0, "magnetic_order": "antiferromagnetic"}, "notes_on_the_results": {"notes": ["At Ir, a coarser mesh of k-points changes the gradient by 25%.", "Among the atoms of Ir, Vzz lies along 2 different directions.", "By Löwdin's projections, Ir's d orbitals hold 8.23 electrons, and dxy + dx²−y² − (dxz + dyz)/2 − dz² is −0.09, with z along the axis of Vzz. These counts move charge from anions to cations, so they compare only between sites with like neighbours, and to about 0.03 electron. A positive imbalance makes Vzz more positive, but uneven p orbitals, which aren't counted, often outweigh it.", "At Mg, Mn, Ga1 and Ga2, a coarser mesh of k-points may change the gradient by up to a quarter, or by 0.04 × 10²¹ V/m² where it is small.", "Where the asymmetry is near 1, Vzz's sign and axis say little."]}, "run_times": {"this_property": ["Our DFT code, r²SCAN single point with electric field gradients, 2 runs (16 atoms, spin-polarised, 800 eV cutoff): 1.7 min (384 k-points) and 6.3 min (864 k-points) on 16 vCPUs (AMD EPYC).", "Our DFT code, r²SCAN single point (16 atoms, 384 k-points, spin-polarised): 36 s on 16 vCPUs (AMD EPYC).", "Together these used 2.3 vCPU-hours."]}}